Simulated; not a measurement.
{"formula": "LaRuZn11", "space_group": "C2/m", "property": "optical response and colour of a metal", "method": {"name": "r²SCAN", "program": "dft", "known_error": "In our tests on 21 metals, its reflectance near 633 nm missed the measured one by 4 percentage points in the median, but by 19 to 28 in copper, TiN and AuAl₂, and in an earlier test by 38 in VN."}, "notes": ["The spectrum is that of independent particles, without local fields or spin–orbit coupling. The free electrons' damping isn't calculated, but taken as 0.1 eV. The transitions between bands are smeared by 0.1 eV, and their lifetimes, which would smooth peaks and dips, are left out.", "A reflectance is a flat surface's at normal incidence, and the colour is that of its mirror reflection in daylight. They and ε are means over polarisations. The film is free-standing and has that mean ε, and the sunlight is AM1.5G. The sphere is far smaller than the wavelength, and a value for a range is a mean over photon energy.", "r²SCAN misplaces the f levels of La, so the transitions from or to them are unreliable.", "The lowest plasmon is taken as the first energy at which ε₁ rises through zero with an ε₂ under 2, or under 5 if that zero is sharp. The strongest peak of energy loss can lie far higher. Over 8 eV ε₁ often grazes zero, so the plasmon can be many eV wide, and another zero could have counted. Its energy hasn't been tested against measurement."], "structure": {"cell": {"a": 5.075, "b": 12.886, "c": 6.753, "beta": 111.69}, "sites": [["La", "2a", 0, 0, 0], ["Ru", "2c", 0, 0, 0.5], ["Zn", "2d", 0, 0.5, 0.5], ["Zn", "4e", 0.25, 0.25, 0], ["Zn", "8j", 0.118, 0.3841, 0.2293], ["Zn", "8j", 0.1586, 0.1752, 0.3607]], "relaxed_in": "r²SCAN", "starting_structure": "a calculated one from the Alexandria database"}, "values": {"unscreened_plasma_energy_of_free_electrons_eV": 3.97, "least_unscreened_plasma_energy_over_polarisations_eV": 3.19, "polarisation_of_plasmon_and_onset": "in the direction in which the crystal conducts best", "lowest_plasmon_eV": 12.8, "interband_onset_eV": null, "reflectance_percent": {"450 nm": 60, "550 nm": 58, "633 nm": 58, "650 nm": 58}, "permittivity_at_633_nm": {"ε1": -2.2, "ε2": 23}, "interband_ε2": {"0.5 eV": 93, "0.75 eV": 64, "1 eV": 51, "1.25 eV": 37, "1.5 eV": 28, "2 eV": 23, "3 eV": 16, "5 eV": 7.5}, "plasmonic_quality_−ε1/ε2_at_633_nm": 0.1, "colour_CIELAB": {"L*": 81, "a*": -1, "b*": -1, "C*": 1}, "sunlight_absorbed_by_an_opaque_piece_percent": 36, "daylight_through_a_10_nm_film_percent": 18, "width_of_hyperbolic_range_eV": 0.0, "absorption_of_a_small_sphere_in_water_um2_per_um3": {"400 to 700 nm": 13, "700 to 1350 nm": 4.3}, "mean_interband_ε2_from_800_to_2500_nm": 51}, "ground_state": {"method": "r²SCAN", "program": "dft", "energy_above_hull_meV_per_atom": 48, "magnetic_order": "none"}, "notes_on_the_results": {"notes": ["The free electrons' plasma energy is 3.97 eV (4.5 at 13° from a, 4.1 at 35° from c and 3.2 along b). The plasmon is given for light polarised in the direction in which the crystal conducts best. With the transitions between bands, the lowest plasmon lies at 12.80 eV, where that polarisation's ε₁ rises through zero and ε₂, with the free electrons' part, is 0.91.", "For light polarised in the direction in which the crystal conducts best, the ε₂ of the transitions between bands is already over 1 at 0.3 eV, the lowest energy that is looked at, so no onset is given. A clear window, in which it stays under 1 just above the plasmon, is looked for only where the plasmon lies under 5 eV.", "At 633 nm, depending on the polarisation, the reflectance runs from 56 to 61%, a contrast of 5 points.", "The absorption of a small sphere of it in water has no strong, clear peak between 0.5 and 5 eV, but rises to 66 μm² per μm³ by 5 eV. The sphere's plasmon needs ε₁ near −3.5 and a small ε₂.", "From 0.63 eV to 1.03 eV, ε₁ is negative for one polarisation and positive for another, and that is the widest of several such stretches. But to count as hyperbolic it has to be larger in size than ε₂ in both, and no such range is 0.05 eV wide. Within that stretch it comes nearest at 0.86 eV, where ε is −27 + 59i at 54° from c and 4.4 + 56i along b."]}, "run_times": {"this_property": ["r²SCAN single point with independent-particle optics (13 atoms, 375 k-points, 160 bands, k·p interpolation between the k-points): 80 s on 16 vCPUs (AMD EPYC)."]}}